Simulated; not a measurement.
{"series": "added X (12.6 per nm², or 1 for each (1×1) cell of the unreconstructed face), on bare Al(100)", "what_changes": "the halogen X", "about": "These values are gathered from the members' own records, and the series may have further members that aren't given here. A pair of members is compared in the methods that have both. The methods disagree on it if two put it in opposite orders, each by more than any stated margin, and it's otherwise too close to tell if one is within that margin. Signs are counted likewise. A percentage is null where the mean size is within the margin. Agreement between methods doesn't show that they're right.", "quantities": [{"quantity": "the mean energy of 1/2 X₂(g) → X(surface), in eV", "methods_and_checks": ["r²SCAN+rVV10, on the lowest structures that a search on learned potentials and DFT's relaxations found. A mean or a change counts from the starting surface. RPBE and rev-vdW-DF2 are single points on the r²SCAN+rVV10 structures and lattice, and of those only rev-vdW-DF2 has dispersion. The cell keeps the untreated lattice, so a modified layer can be strained. Energies have no zero-point, thermal or spin–orbit terms, and none is a barrier. Against measurements, r²SCAN+rVV10 overbound atoms on metals by a mean 12% of their bonds (28% for halogens), where RPBE erred by 5%, and its shifts of levels were off by 38%. Both missed our marks."], "members": [{"member": "F", "note": "Back bonds broken in the cell: 32. Added atoms that lie beneath a neighbour: 4. Atoms other than H, N, O, S and halogens that lie over 1.2 Å from the starting places that they best match: 8 Al (up to 1.6 Å; 4 lifted by over 1.5 Å, and at most 1.6). With so many moved, another matching of the atoms could give far fewer broken and new bonds. New bonds among the surface's own atoms: 8 Al–Al.", "r²SCAN+rVV10": -4.89, "RPBE": -4.22, "rev-vdW-DF2": -4.62}, {"member": "Cl", "note": "Back bonds broken in the cell: 39. Added atoms that lie beneath a neighbour: 4. Atoms other than H, N, O, S and halogens that lie over 1.2 Å from the starting places that they best match: 6 Al (up to 4.9 Å; 5 lifted by over 1.5 Å, and at most 3.6). New bonds among the surface's own atoms: 6 Al–Al.", "r²SCAN+rVV10": -2.4, "RPBE": -1.92, "rev-vdW-DF2": -2.23}, {"member": "Br", "note": "Back bonds broken in the cell: 40. Added atoms that lie beneath a neighbour: 4. Atoms other than H, N, O, S and halogens that lie over 1.2 Å from the starting places that they best match: 6 Al (up to 4.9 Å; 6 lifted by over 1.5 Å, and at most 3.9). New bonds among the surface's own atoms: 6 Al–Al.", "r²SCAN+rVV10": -1.95, "RPBE": -1.4, "rev-vdW-DF2": -1.78}, {"member": "I", "note": "Back bonds broken in the cell: 35. Added atoms that lie beneath a neighbour: 5. Atoms other than H, N, O, S and halogens that lie over 1.2 Å from the starting places that they best match: 5 Al (up to 8.0 Å; 5 lifted by over 1.5 Å, and at most 7.6). New bonds among the surface's own atoms: 3 Al–Al. Its own record lists a doubt.", "r²SCAN+rVV10": -1.42, "RPBE": -0.98, "rev-vdW-DF2": -1.32}], "agreement": {"margin": 0.03, "all methods": {"on_each_member's_sign": {"agree": 4, "disagree": 0}, "on_each_pair's_order": {"agree": 6, "disagree": 0}}, "RPBE against r²SCAN+rVV10": {"on_each_member's_sign": {"agree": 4, "disagree": 0}, "on_each_pair's_order": {"agree": 6, "disagree": 0}, "mean_difference": 0.535, "mean_absolute_difference_as_percent_of_the_mean_size": 20.1, "mean_absolute_difference_in_changes_between_members_as_percent_of_their_mean_size": 7.0}, "rev-vdW-DF2 against r²SCAN+rVV10": {"on_each_member's_sign": {"agree": 4, "disagree": 0}, "on_each_pair's_order": {"agree": 6, "disagree": 0}, "mean_difference": 0.177, "mean_absolute_difference_as_percent_of_the_mean_size": 6.7, "mean_absolute_difference_in_changes_between_members_as_percent_of_their_mean_size": 4.7}}}, {"quantity": "the change of the work function, in eV", "methods_and_checks": ["r²SCAN+rVV10, on the lowest structures that a search on learned potentials and DFT's relaxations found. A mean or a change counts from the starting surface. RPBE and rev-vdW-DF2 are single points on the r²SCAN+rVV10 structures and lattice, and of those only rev-vdW-DF2 has dispersion. The cell keeps the untreated lattice, so a modified layer can be strained. Energies have no zero-point, thermal or spin–orbit terms, and none is a barrier. Against measurements, r²SCAN+rVV10 overbound atoms on metals by a mean 12% of their bonds (28% for halogens), where RPBE erred by 5%, and its shifts of levels were off by 38%. Both missed our marks. A rebuilt layer's shift of levels depends on the structure that its search ended in, which all the methods share. In 76 such layers a second search moved it by a mean 22% (0.24 eV) in r²SCAN+rVV10, and by up to 2 eV, with a change of sign. It moved 78 plain overlayers' shifts by a mean 4%, and seven of those by 0.05 to 0.5 eV."], "members": [{"member": "F", "r²SCAN+rVV10": -0.31, "RPBE": -0.26, "rev-vdW-DF2": -0.2}, {"member": "Cl", "r²SCAN+rVV10": 1.26, "RPBE": 1.28, "rev-vdW-DF2": 1.29}, {"member": "Br", "r²SCAN+rVV10": 1.05, "RPBE": 1.02, "rev-vdW-DF2": 1.05}, {"member": "I", "note": "Its own record lists a doubt.", "r²SCAN+rVV10": 0.66, "RPBE": 0.65, "rev-vdW-DF2": 0.68}], "agreement": {"margin": 0.03, "all methods": {"on_each_member's_sign": {"agree": 4, "disagree": 0}, "on_each_pair's_order": {"agree": 6, "disagree": 0}}, "RPBE against r²SCAN+rVV10": {"on_each_member's_sign": {"agree": 4, "disagree": 0}, "on_each_pair's_order": {"agree": 6, "disagree": 0}, "mean_difference": 0.0075, "mean_absolute_difference_as_percent_of_the_mean_size": 3.4, "mean_absolute_difference_in_changes_between_members_as_percent_of_their_mean_size": 5.3}, "rev-vdW-DF2 against r²SCAN+rVV10": {"on_each_member's_sign": {"agree": 4, "disagree": 0}, "on_each_pair's_order": {"agree": 6, "disagree": 0}, "mean_difference": 0.04, "mean_absolute_difference_as_percent_of_the_mean_size": 4.9, "mean_absolute_difference_in_changes_between_members_as_percent_of_their_mean_size": 6.7}}}, {"quantity": "the energy to take off AlX(g), in eV", "methods_and_checks": ["r²SCAN+rVV10. Each value is one local removal from the lowest structure that a search found, with ligands from within 5 Å. What stays behind was only relaxed, so a value is an upper bound, and can jump by several eV between members with the atom that was within reach and how well its hole heals. All the methods share those structures, so their agreement doesn't make such a jump a trend in etching. None has been checked against a measurement. RPBE and rev-vdW-DF2 are single points on the r²SCAN+rVV10 structures and lattice, and of those only rev-vdW-DF2 has dispersion. The cell keeps the untreated lattice, so a modified layer can be strained. Energies have no zero-point, thermal or spin–orbit terms, and none is a barrier."], "members": [{"member": "F", "note": "Bonds cut: 8 Al–Al and 1 Al–F. It had 1 of its 1 ligand already.", "r²SCAN+rVV10": 3.46, "RPBE": 2.0, "rev-vdW-DF2": 2.66}, {"member": "Cl", "note": "Bonds cut: 4 Al–Al and 2 Al–Cl. It had 1 of its 1 ligand, but by the net change it left 1 of those behind, and took 1 from other atoms.", "r²SCAN+rVV10": 2.17, "RPBE": 0.94, "rev-vdW-DF2": 1.6}, {"member": "Br", "note": "Bonds cut: 4 Al–Al and 2 Al–Br. It had 1 of its 1 ligand, but by the net change it left 1 of those behind, and took 1 from other atoms.", "r²SCAN+rVV10": 1.85, "RPBE": 0.37, "rev-vdW-DF2": 1.29}, {"member": "I", "note": "Bonds cut: 1 Al–Al and 2 Al–I. It had 1 of its 1 ligand already. Its own record lists a doubt.", "r²SCAN+rVV10": 2.36, "RPBE": 1.94, "rev-vdW-DF2": 2.01}], "agreement": {"margin": 0.03, "all methods": {"on_each_member's_sign": {"agree": 4, "disagree": 0}, "on_each_pair's_order": {"agree": 6, "disagree": 0}}, "RPBE against r²SCAN+rVV10": {"on_each_member's_sign": {"agree": 4, "disagree": 0}, "on_each_pair's_order": {"agree": 6, "disagree": 0}, "mean_difference": -1.15, "mean_absolute_difference_as_percent_of_the_mean_size": 46.6, "mean_absolute_difference_in_changes_between_members_as_percent_of_their_mean_size": 67.9}, "rev-vdW-DF2 against r²SCAN+rVV10": {"on_each_member's_sign": {"agree": 4, "disagree": 0}, "on_each_pair's_order": {"agree": 6, "disagree": 0}, "mean_difference": -0.57, "mean_absolute_difference_as_percent_of_the_mean_size": 23.2, "mean_absolute_difference_in_changes_between_members_as_percent_of_their_mean_size": 27.1}}}, {"quantity": "the energy to take off AlX₃(g), in eV", "methods_and_checks": ["r²SCAN+rVV10. Each value is one local removal from the lowest structure that a search found, with ligands from within 5 Å. What stays behind was only relaxed, so a value is an upper bound, and can jump by several eV between members with the atom that was within reach and how well its hole heals. All the methods share those structures, so their agreement doesn't make such a jump a trend in etching. None has been checked against a measurement. RPBE and rev-vdW-DF2 are single points on the r²SCAN+rVV10 structures and lattice, and of those only rev-vdW-DF2 has dispersion. The cell keeps the untreated lattice, so a modified layer can be strained. Energies have no zero-point, thermal or spin–orbit terms, and none is a barrier."], "members": [{"member": "F", "note": "Bonds cut: 6 Al–F and 2 Al–Al. It had 3 of its 3 ligands already.", "r²SCAN+rVV10": 4.17, "RPBE": 2.03, "rev-vdW-DF2": 3.48}, {"member": "Cl", "note": "Bonds cut: 2 Al–Cl. It had 3 of its 3 ligands already.", "r²SCAN+rVV10": 1.27, "RPBE": -0.24, "rev-vdW-DF2": 1.08}, {"member": "Br", "note": "Bonds cut: 1 Al–Br. It had 3 of its 3 ligands already.", "r²SCAN+rVV10": 0.87, "RPBE": -1.11, "rev-vdW-DF2": 0.7}, {"member": "I", "note": "Bonds cut: 3 Al–I. It had 3 of its 3 ligands, but by the net change it left 1 of those behind, and took 1 from other atoms. Its own record lists a doubt.", "r²SCAN+rVV10": 1.02, "RPBE": -0.03, "rev-vdW-DF2": 0.93}], "agreement": {"margin": 0.03, "all methods": {"on_each_member's_sign": {"agree": 1, "disagree": 2, "too_close_to_tell": 1}, "on_each_pair's_order": {"agree": 5, "disagree": 1}}, "RPBE against r²SCAN+rVV10": {"on_each_member's_sign": {"agree": 1, "disagree": 2, "too_close_to_tell": 1}, "on_each_pair's_order": {"agree": 5, "disagree": 1}, "mean_difference": -1.67, "mean_absolute_difference_as_percent_of_the_mean_size": 91.1, "mean_absolute_difference_in_changes_between_members_as_percent_of_their_mean_size": 36.8}, "rev-vdW-DF2 against r²SCAN+rVV10": {"on_each_member's_sign": {"agree": 4, "disagree": 0}, "on_each_pair's_order": {"agree": 6, "disagree": 0}, "mean_difference": -0.285, "mean_absolute_difference_as_percent_of_the_mean_size": 15.6, "mean_absolute_difference_in_changes_between_members_as_percent_of_their_mean_size": 17.9}}}]}